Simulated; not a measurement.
{"formula": "Zn2Si2SbAs3", "space_group": "C2", "property": "electric field gradients and quadrupole couplings", "method": {"name": "r²SCAN", "program": "dft", "known_error": "In our tests on 74 crystals, 83 quadrupole couplings of various elements lay typically 10% from the measured ones, and within 25% four times in five, though small ones can be far off."}, "notes": ["The gradients are for atoms at rest. Vzz is the tensor's principal value of largest size. A coupling is the size of eQVzz/h, for the isotope's tabulated quadrupole moment Q (Stone, IAEA, INDC(NDS)-0833, 2021). A site's number counts its element's sites in the structure's order.", "Spin–orbit coupling is left out, which can move the gradients at and beside Sb. In our tests it moved some heavy elements' by next to nothing, and Bi's in Bi₂Se₃ by over half."], "caution": "Some of these results are doubtful; see the notes after them.", "values": {"sites": {"Zn": {"Vzz_1e21_V_per_m2": 1.21, "asymmetry": 0.44, "isotope": "67Zn", "quadrupole_coupling_size_MHz": 3.56, "highest_NQR_line_MHz": 1.03}, "Si": {"Vzz_1e21_V_per_m2": -0.53, "asymmetry": 0.25}, "Sb": {"Vzz_1e21_V_per_m2": -24.6, "asymmetry": 0.76, "isotope": "121Sb", "quadrupole_coupling_size_MHz": 323, "highest_NQR_line_MHz": 88.9}, "As1": {"Vzz_1e21_V_per_m2": -13.6, "asymmetry": 0.91, "Vzz_axis": "at 86° to its shortest bond (to Si)", "isotope": "75As", "quadrupole_coupling_size_MHz": 102, "highest_NQR_line_MHz": 57.8}, "As2": {"Vzz_1e21_V_per_m2": -14.7, "asymmetry": 0.74, "Vzz_axis": "at 87° to its shortest bond (to Si)", "isotope": "75As", "quadrupole_coupling_size_MHz": 111, "highest_NQR_line_MHz": 60.2}}}, "structure": {"cell": {"a": 12.498, "b": 5.71, "c": 5.738, "beta": 116.67}, "sites": [["Zn", "4c", 0.1306, 0, 0.8673], ["Si", "4c", 0.1291, 0.5255, 0.3906], ["Sb", "2a", 0, 0.2702, 0], ["As", "2b", 0, 0.755, 0.5], ["As", "4c", 0.2499, 0.2658, 0.7359]], "relaxed_in": "r²SCAN", "starting_structure": "a calculated one, made by putting other elements into a structure from the Materials Project or the Crystallography Open Database and relaxing it with the learned potential PET-OMat"}, "ground_state": {"method": "r²SCAN", "program": "dft", "energy_above_hull_meV_per_atom": 32, "magnetic_order": "none"}, "notes_on_the_results": {"notes": ["By Löwdin's projections, As1's p orbital along the axis of Vzz holds 1.58 electrons, and the two across it 1.21 each on average; As2's p orbital along the axis of Vzz holds 1.58 electrons, and the two across it 1.20 each on average. These counts move charge from anions to cations, so they compare only between sites with like neighbours, and to about 0.03 electron. In our tests such counts followed large changes of a gradient, but not always those of about 10%.", "Where the asymmetry is near 1, Vzz's sign and axis say little.", "The remaining notes are on the crystal's structure and ground state.", "Without spin–orbit coupling, a narrow gap in r²SCAN of a compound of Sb, Te, Hg or Tl can be too wide as well as too narrow."]}, "run_times": {"this_property": ["r²SCAN single point with electric field gradients (8 atoms, 200 k-points): 18 s on 4 vCPUs (AMD EPYC).", "r²SCAN single point (8 atoms, 200 k-points): 21 s on 4 vCPUs (AMD EPYC).", "Together these used 2.6 vCPU-minutes."]}}